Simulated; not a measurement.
{"formula": "C19H15N2P", "space_group": "P-1", "property": "refractive index and optical absorption", "method": {"name": "r²SCAN+rVV10 by independent particles, moved to HSE06's gap, without excitons, local fields, phonons or spin–orbit coupling", "program": "dft", "known_error": "In our tests on three crystals of molecules or rare-gas atoms the refractive index was 6 to 9% too high, partly because their relaxed cells are denser than the measured ones."}, "notes": ["Local fields, which are strong in a molecule or a molecular ion, would lower the index most along its bonds, and can halve the birefringence.", "The onsets rest on HSE06's gap, which is too narrow in such crystals, and leave out excitons, which lower a real edge and so take back much of that error, or reverse it. In our two tests, that gap lay 0.3 and 0.4 eV above the measured edge of absorption.", "Coordinates of k are in the reciprocal axes of the conventional cell.", "The remaining notes are on the crystal's structure and ground state.", "In a crystal of molecules, the gap in r²SCAN+rVV10 was typically 35 to 45% narrower than by G₀W₀ in our tests."], "structure": {"cell": {"a": 8.323, "b": 9.417, "c": 10.979, "alpha": 94.49, "beta": 111.46, "gamma": 107.1}, "sites": [["C", "2i", -0.0031, 0.2767, 0.4495], ["C", "2i", 0.0299, 0.181, 0.6494], ["C", "2i", 0.0422, 0.4683, 0.1624], ["C", "2i", 0.0641, 0.8373, 0.487], ["C", "2i", 0.0733, 0.8009, 0.9262], ["C", "2i", 0.1019, 0.6627, 0.9199], ["C", "2i", 0.0984, 0.1911, 0.1493], ["C", "2i", 0.1481, 0.4062, 0.5204], ["C", "2i", 0.1841, 0.3119, 0.7226], ["C", "2i", 0.2126, 0.4601, 0.2382], ["C", "2i", 0.2432, 0.322, 0.232], ["C", "2i", 0.2474, 0.4275, 0.6585], ["C", "2i", 0.2797, 0.3261, 0.8615], ["C", "2i", 0.3924, 0.0271, 0.3425], ["C", "2i", 0.3898, 0.8802, 0.3125], ["C", "2i", 0.4509, 0.0396, 0.8282], ["C", "2i", 0.4519, 0.8933, 0.8002], ["C", "2i", 0.4704, 0.1414, 0.2861], ["C", "2i", 0.4698, 0.8471, 0.2279], ["H", "2i", 0.0118, 0.9053, 0.2977], ["H", "2i", 0.022, 0.5768, 0.1665], ["H", "2i", 0.0754, 0.7351, 0.6574], ["H", "2i", 0.1197, 0.0831, 0.1418], ["H", "2i", 0.1848, 0.9028, 0.9916], ["H", "2i", 0.1823, 0.9385, 0.5442], ["H", "2i", 0.1911, 0.4936, 0.4692], ["H", "2i", 0.235, 0.6563, 0.9796], ["H", "2i", 0.3244, 0.5614, 0.3043], ["H", "2i", 0.3285, 0.7935, 0.3577], ["H", "2i", 0.3359, 0.0543, 0.4124], ["H", "2i", 0.3894, 0.0659, 0.8946], ["H", "2i", 0.3905, 0.8055, 0.8445], ["H", "2i", 0.4606, 0.5668, 0.8314], ["H", "2i", 0.47, 0.7332, 0.2054], ["P", "2i", 0.4738, 0.3297, 0.3411], ["N", "2i", 0.3619, 0.3378, 0.975], ["N", "2i", 0.4003, 0.5549, 0.7301]], "relaxed_in": "r²SCAN+rVV10", "starting_structure": "a measured one from the Crystallography Open Database"}, "values": {"refractive_index_at_long_wavelengths": 1.84, "electronic_permittivity": 3.39, "refractive_index_at_589_nm": 1.91, "refractive_index_at_589_nm_by_polarisation": {"at 25° from a": 1.79, "at 46° from c": 1.93, "at 49° from b": 1.99}, "birefringence_at_long_wavelengths": 0.177, "birefringence_at_589_nm": 0.199, "abbe_number": 17, "onset_of_direct_absorption_at_1_per_μm_eV": 3.77, "onset_above_band_gap_eV": 0.07, "onset_of_direct_absorption_at_10_per_μm_eV": 3.97, "direct_absorption_at_589_nm_per_μm": 0, "efficiency_of_an_ideal_solar_cell_0.5_μm_thick_by_direct_absorption_percent": 0.4}, "ground_state": {"method": "r²SCAN+rVV10", "program": "dft", "energy_above_hull_meV_per_atom": 214, "magnetic_order": "none"}, "notes_on_the_results": {"notes": ["Every transition is moved up by 0.76 eV, which makes the least direct gap 3.74 eV, as in HSE06. The band gap in HSE06 is 3.70 eV, and without phonons nothing is absorbed between the two.", "The transition across r²SCAN+rVV10's least direct gap, at a point near k = (0.35, −0.05, 0.15), is weak: its Kane energy 2|p|²/m is 0.04 eV, as a mean over polarisations. The first transition at that point whose mean Kane energy is 1 eV or more lies 1.26 eV higher.", "Some polarisation reaches 1 per μm at 3.74 eV, and at 3.97 eV all of them do, a spread of 0.23 eV. The first polarisation lies at 33° from c and the last at 24° from a, 64° apart.", "Up to 11 eV, the mean ε₂, smoothed by 0.1 eV, has peaks of 2.2 at 4.4 eV, 4.8 at 5.7 eV, 1.2 at 7.7 eV and 1.9 at 8.8 eV.", "The remaining notes are on the crystal's structure and ground state.", "Its volume ends 6% smaller than in the measured structure from which it began. The calculation leaves out thermal and zero-point expansion."]}, "run_times": {"this_property": ["HSE06 single point with band energies (74 atoms, 12 k-points, bands at 7 k-points): 25 s on 32 vCPUs (AMD EPYC).", "r²SCAN+rVV10 single point with independent-particle optics (74 atoms, 24 k-points, 286 bands, k·p interpolation between the k-points): 1.8 min on 16 vCPUs (Intel Xeon).", "r²SCAN+rVV10 single point with independent-particle optics (74 atoms, 24 k-points, 1 k-point for the optics, 104 empty bands): 79 s on 16 vCPUs (Intel Xeon).", "Together these used 63 vCPU-minutes."]}}